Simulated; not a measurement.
{"formula": "La5Ni4", "space_group": "C2/m", "property": "optical response and colour of a metal", "method": {"name": "r²SCAN", "program": "dft", "known_error": "In our tests on 21 metals, its reflectance near 633 nm missed the measured one by 4 percentage points in the median, but by 19 to 28 in copper, TiN and AuAl₂, and in an earlier test by 38 in VN."}, "notes": ["The spectrum is that of independent particles, without local fields or spin–orbit coupling. The free electrons' damping isn't calculated, but taken as 0.1 eV. The transitions between bands are smeared by 0.1 eV, and their lifetimes, which would smooth peaks and dips, are left out.", "A reflectance is a flat surface's at normal incidence, and the colour is that of its mirror reflection in daylight. They and ε are means over polarisations. The film is free-standing and has that mean ε, and the sunlight is AM1.5G. The sphere is far smaller than the wavelength, and a value for a range is a mean over photon energy.", "r²SCAN misplaces the f levels of La, so the transitions from or to them are unreliable.", "The lowest plasmon is taken as the first energy at which ε₁ rises through zero with an ε₂ under 2, or under 5 if that zero is sharp. The strongest peak of energy loss can lie far higher. Over 8 eV ε₁ often grazes zero, so the plasmon can be many eV wide, and another zero could have counted. Its energy hasn't been tested against measurement."], "values": {"unscreened_plasma_energy_of_free_electrons_eV": 2.74, "least_unscreened_plasma_energy_over_polarisations_eV": 2.38, "polarisation_of_plasmon_and_onset": "in the direction in which the crystal conducts best", "lowest_plasmon_eV": 11.08, "interband_onset_eV": null, "reflectance_percent": {"450 nm": 55, "550 nm": 59, "633 nm": 62, "650 nm": 62}, "permittivity_at_633_nm": {"ε1": -7.0, "ε2": 22}, "interband_ε2": {"0.5 eV": 100, "0.75 eV": 56, "1 eV": 41, "1.25 eV": 34, "1.5 eV": 28, "2 eV": 21, "3 eV": 13, "5 eV": 5.6}, "plasmonic_quality_−ε1/ε2_at_633_nm": 0.32, "colour_CIELAB": {"L*": 81, "a*": 1, "b*": 4, "C*": 4}, "sunlight_absorbed_by_an_opaque_piece_percent": 37, "daylight_through_a_10_nm_film_percent": 24, "width_of_hyperbolic_range_eV": 0.0, "absorption_of_a_small_sphere_in_water_um2_per_um3": {"400 to 700 nm": 17, "700 to 1350 nm": 4.7}, "mean_interband_ε2_from_800_to_2500_nm": 47}, "structure": {"cell": {"a": 11.979, "b": 3.823, "c": 10.289, "beta": 109.61}, "sites": [["La", "2a", 0, 0, 0], ["La", "4i", 0.0995, 0, 0.3966], ["La", "4i", 0.224, 0, 0.817], ["Ni", "4i", 0.3986, 0, 0.394], ["Ni", "4i", 0.4603, 0, 0.1788]], "relaxed_in": "r²SCAN", "starting_structure": "a calculated one from the Alexandria database"}, "ground_state": {"method": "r²SCAN", "program": "dft", "energy_above_hull_meV_per_atom": 16, "magnetic_order": "none"}, "notes_on_the_results": {"notes": ["The free electrons' plasma energy is 2.74 eV (3.2 along b, 2.6 perpendicular to the ab plane and 2.4 along a). The plasmon is given for light polarised in the direction in which the crystal conducts best. That polarisation's ε₁ first rises through zero at 1.08 eV, but with an ε₂ of 37 that is too damped to count as a plasmon. The lowest zero that is sharp, or has little loss, is the plasmon at 11.08 eV.", "For light polarised in the direction in which the crystal conducts best, the ε₂ of the transitions between bands is already over 1 at 0.3 eV, the lowest energy that is looked at, so no onset is given. A clear window, in which it stays under 1 just above the plasmon, is looked for only where the plasmon lies under 5 eV.", "At 633 nm, depending on the polarisation, the reflectance runs from 56 to 66%, a contrast of 10 points.", "The absorption of a small sphere of it in water has no strong, clear peak between 0.5 and 5 eV, but rises to 94 μm² per μm³ by 5 eV. The sphere's plasmon needs ε₁ near −3.5 and a small ε₂.", "From 1.08 eV to 1.23 eV, ε₁ is negative for one polarisation and positive for another. But to count as hyperbolic it has to be larger in size than ε₂ in both, and no such range is 0.05 eV wide. Within that stretch it comes nearest at 1.16 eV, where ε is −15 + 40i nearly perpendicular to the ab plane and 1.4 + 38i along b."]}, "run_times": {"this_property": ["r²SCAN single point with independent-particle optics (9 atoms, 288 k-points, 144-point k-mesh for the optics, 208 bands, k·p interpolation between the k-points): 3.6 min on 4 vCPUs (AMD EPYC)."]}}